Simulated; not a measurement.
{"material": "amorphous Al₄₆Ge₂₄Mg₁₉Si₁₁ oxide", "family": "silicate glasses and oxynitrides", "design": {"base": "Al", "second": "Mg", "second_percent": 19, "third": "Si", "third_percent": 11, "fourth": "Ge", "fourth_percent": 24, "nitrogen": 0}, "nominal_atomic_percent": {"Al": 17.83, "Ge": 9.3, "Mg": 7.36, "O": 61.24, "Si": 4.26}, "method": "One cell of this glass, which learned potentials quenched from the melt and DFT then relaxed. One cell's values scatter about the glass's. Springs kept the hot anions from pairing. So fast a quench leaves more disorder than a real glass has, and the composition may really crystallise or unmix. VASP then calculated the cells in r²SCAN+rVV10 at one k-point, without spin. A cell counts as relaxed if no force is over 0.15 eV/Å. A learned potential proposes how the ions follow a strain or a field, and directions in which it slides are pinned. That can leave one cell's modulus a fifth too high. The moduli are Voigt's averages, an upper bound. Neighbours are counted within 1.32 times the cation's usual distance to its three nearest anions, and their means are over the cations. The mean bond length averages each kind of bond's median. The formation energy is from the elements' crystals and molecules, whose runs had their own cutoff and k-meshes, with no correction. The electrons' responses are plain r²SCAN's. The spectrum is of independent electrons on a finer mesh, with the empty bands raised by HSE06's shift. Tauc's line is fitted where α is 30,000 to 200,000 per cm, and no gap is given where it ends well below the cells' lowest transitions. The index is at 633 nm, from ε∞ in a finite field, with that spectrum's dispersion.", "check_against_measurements": {"summary": "Against measurements on dense films and bulk glasses of oxides and oxynitrides, this method's mean error, and its root-mean-square error in a change, were: density 1% low and 5% (45 cases); Young's modulus 18% low and 21% (29 cases); index 1% high and 3% (34 cases); dielectric constant κ 3% low and 37% (76 cases); Tauc gap 13% low and 23% (31 cases, and 1 with no value). Over amorphous materials of all sorts, they were 1% high and 2% for 50 bond lengths, and 1% high and 13% for 53 coordination numbers. No formation energy or thermal conductivity was compared.", "properties": {"density": {"bar": "met", "least_change_taken_as_resolved": "12%"}, "Young's modulus": {"bar": "missed, with an error in a change of 21% (23% among films), against a bar of 11% and 64% for predicting no change", "least_change_taken_as_resolved": "26%"}, "refractive index": {"bar": "missed, with an error in a change of 4.1% among films, against a bar of 3.5% and 19% for predicting no change", "least_change_taken_as_resolved": "7%"}, "dielectric constant κ": {"bar": "missed, with an error in a change of 37% (45% among films), against a bar of 15% and 90% for predicting no change", "least_change_taken_as_resolved": "57%"}, "Tauc gap": {"bar": "missed, with an error in a change of 23%, against a bar of 9% and 39% for predicting no change", "least_change_taken_as_resolved": "26%"}, "mean bond length": {"bar": "missed, with an error in a change of 2.7% among films, against a bar of 2% and 22% for predicting no change", "least_change_taken_as_resolved": "4%"}, "mean coordination number": {"bar": "missed, with an error in a change of 13% (15% among films), against a bar of 10% and 69% for predicting no change", "least_change_taken_as_resolved": "17%"}}}, "atoms_in_the_cell": {"Al": 18, "Ge": 9, "Mg": 7, "O": 62, "Si": 5}, "density_g_per_cm3": 3.386, "youngs_modulus_gpa": 93.891, "mean_coordination": 4.462, "mean_bond_length_angstrom": 1.826, "formation_energy_ev_per_atom": -2.745, "static_dielectric_constant": 8.034, "refractive_index": 1.672, "tauc_gap_ev": 4.892, "bulk_modulus_gpa": 95.524, "shear_modulus_gpa": 35.134, "electronic_dielectric_constant": 2.749, "hse06_gap_between_levels_at_gamma_ev": 4.581, "failures": [], "structure_from_the_learned_potential": {"cubic_cell_side_angstrom": 10.625, "positions_angstrom": {"Al": [[4.63, 5.817, 5.334], [6.516, 0.544, 7.415], [1.623, 9.916, 4.676], [2.232, 0.796, 2.068], [7.165, 5.546, 6.805], [4.08, 5.663, 2.511], [5.932, 3.852, 0.416], [8.298, 2.012, 4.967], [10.473, 6.455, 10.528], [3.879, 5.553, 10.107], [7.252, 9.107, 2.894], [5.476, 3.809, 7.961], [1.223, 0.204, 7.712], [2.064, 7.625, 8.64], [6.101, 3.564, 3.764], [2.525, 4.965, 7.197], [9.109, 3.987, 1.638], [9.82, 8.775, 7.645]], "Ge": [[4.518, 8.717, 9.724], [4.201, 2.277, 6.212], [9.0, 1.436, 7.789], [7.589, 1.386, 2.153], [7.892, 6.779, 1.318], [4.924, 0.967, 0.569], [1.599, 4.192, 1.356], [8.715, 4.174, 9.206], [0.351, 2.326, 3.589]], "Mg": [[8.746, 5.254, 4.228], [10.011, 9.278, 2.181], [8.1, 10.176, 10.334], [4.935, 0.716, 3.976], [6.927, 8.16, 6.044], [1.271, 5.214, 4.474], [3.885, 9.472, 6.503]], "O": [[5.886, 9.704, 6.817], [8.647, 8.518, 8.948], [6.368, 3.016, 2.065], [10.337, 6.44, 4.629], [10.068, 10.611, 7.728], [7.497, 4.188, 7.902], [3.984, 0.96, 2.099], [1.236, 3.124, 4.958], [10.619, 4.84, 0.864], [9.68, 2.592, 6.411], [8.111, 5.351, 2.308], [6.852, 7.012, 7.747], [1.589, 9.971, 1.337], [2.909, 5.631, 5.601], [9.553, 7.373, 1.119], [7.375, 6.502, 10.272], [3.963, 7.304, 10.515], [4.005, 7.354, 2.798], [5.162, 5.113, 3.797], [3.871, 0.682, 5.765], [4.146, 10.327, 10.296], [4.965, 7.573, 5.29], [9.686, 5.624, 9.183], [8.536, 8.176, 3.633], [1.382, 2.461, 1.919], [6.958, 1.276, 3.827], [7.852, 1.07, 6.385], [5.013, 2.451, 10.372], [5.525, 4.952, 6.562], [2.361, 5.041, 2.715], [7.637, 3.634, 4.661], [9.998, 9.879, 0.199], [4.811, 5.081, 1.084], [1.554, 0.783, 3.687], [3.612, 3.525, 7.32], [5.58, 2.086, 7.4], [10.197, 3.947, 3.215], [4.79, 2.7, 4.615], [2.828, 6.012, 8.542], [9.074, 8.525, 6.085], [9.664, 1.335, 4.097], [7.828, 3.988, 0.102], [0.632, 7.86, 7.729], [7.638, 6.334, 5.39], [3.544, 8.603, 8.247], [5.292, 4.703, 9.404], [7.638, 0.713, 8.794], [6.581, 0.506, 0.899], [1.599, 10.197, 9.287], [8.331, 10.306, 2.219], [6.28, 8.834, 9.621], [2.492, 4.496, 10.574], [1.43, 1.871, 7.341], [8.999, 2.228, 1.616], [0.876, 4.476, 7.037], [9.564, 2.636, 8.994], [5.7, 9.441, 3.67], [6.722, 7.948, 1.733], [3.25, 9.313, 4.336], [1.112, 7.801, 10.29], [1.787, 9.894, 6.387], [0.273, 8.956, 4.05]], "Si": [[4.465, 8.358, 3.914], [0.639, 2.984, 6.517], [0.898, 9.519, 10.547], [7.302, 7.642, 9.136], [9.748, 7.945, 4.703]]}}, "structure_relaxed_by_dft": {"cubic_cell_side_angstrom": 10.619, "positions_angstrom": {"Al": [[4.627, 5.816, 5.324], [6.513, 0.543, 7.42], [1.62, 9.915, 4.681], [2.234, 0.8, 2.072], [7.166, 5.543, 6.803], [4.071, 5.66, 2.499], [5.939, 3.85, 0.409], [8.291, 2.001, 4.965], [10.461, 6.458, 10.524], [3.885, 5.545, 10.096], [7.243, 9.108, 2.889], [5.47, 3.808, 7.945], [1.227, 0.204, 7.717], [2.066, 7.62, 8.64], [6.099, 3.575, 3.753], [2.518, 4.971, 7.191], [9.101, 3.98, 1.635], [9.815, 8.77, 7.654]], "Ge": [[4.516, 8.708, 9.728], [4.191, 2.277, 6.197], [8.996, 1.435, 7.788], [7.59, 1.383, 2.153], [7.877, 6.768, 1.33], [4.925, 0.97, 0.569], [1.594, 4.19, 1.337], [8.716, 4.175, 9.199], [0.354, 2.324, 3.584]], "Mg": [[8.746, 5.245, 4.224], [10.012, 9.289, 2.195], [8.099, 10.171, 10.342], [4.945, 0.728, 3.966], [6.924, 8.155, 6.045], [1.27, 5.223, 4.455], [3.886, 9.47, 6.503]], "O": [[5.881, 9.694, 6.819], [8.644, 8.516, 8.955], [6.366, 3.009, 2.062], [10.33, 6.438, 4.626], [10.066, 10.6, 7.734], [7.495, 4.18, 7.892], [3.987, 0.969, 2.106], [1.242, 3.131, 4.955], [10.6, 4.833, 0.852], [9.677, 2.582, 6.402], [8.098, 5.333, 2.314], [6.846, 7.008, 7.744], [1.594, 9.964, 1.351], [2.905, 5.634, 5.593], [9.542, 7.365, 1.129], [7.367, 6.496, 10.271], [3.958, 7.292, 10.521], [3.988, 7.346, 2.792], [5.156, 5.115, 3.789], [3.877, 0.674, 5.745], [4.136, 10.316, 10.303], [4.965, 7.57, 5.278], [9.677, 5.636, 9.171], [8.519, 8.181, 3.646], [1.391, 2.458, 1.906], [6.958, 1.257, 3.83], [7.845, 1.063, 6.384], [5.018, 2.452, 10.355], [5.526, 4.956, 6.552], [2.355, 5.043, 2.701], [7.632, 3.625, 4.651], [9.994, 9.866, 0.208], [4.806, 5.063, 1.081], [1.553, 0.784, 3.688], [3.609, 3.535, 7.305], [5.575, 2.087, 7.39], [10.196, 3.949, 3.211], [4.799, 2.699, 4.602], [2.844, 6.016, 8.532], [9.063, 8.518, 6.1], [9.658, 1.329, 4.091], [7.822, 3.984, 0.103], [0.633, 7.854, 7.734], [7.643, 6.329, 5.387], [3.54, 8.603, 8.245], [5.295, 4.7, 9.392], [7.635, 0.714, 8.802], [6.578, 0.496, 0.903], [1.602, 10.195, 9.291], [8.33, 10.292, 2.206], [6.277, 8.833, 9.618], [2.481, 4.502, 10.544], [1.436, 1.869, 7.339], [9.004, 2.224, 1.61], [0.871, 4.476, 7.041], [9.574, 2.641, 8.991], [5.683, 9.445, 3.653], [6.701, 7.933, 1.749], [3.233, 9.3, 4.329], [1.118, 7.793, 10.29], [1.793, 9.889, 6.392], [0.265, 8.958, 4.066]], "Si": [[4.456, 8.357, 3.902], [0.641, 2.984, 6.515], [0.904, 9.511, 10.551], [7.298, 7.637, 9.136], [9.733, 7.942, 4.713]]}}, "run_times": ["melt and quench on the learned potential PET-MAD-S 1.6 (with VASP's single points, to correct its pressure), 6 runs (98 to 103 atoms): 4,463 to 5,760 s each on 4 vCPUs (AMD EPYC).", "r²SCAN+rVV10 relaxation in VASP, 6 runs (98 to 103 atoms): 301 to 964 s each on 16 vCPUs (AMD EPYC, Intel Xeon).", "r²SCAN response to a field in VASP, 4 runs (98 to 103 atoms): 778 to 1,243 s each on 16 vCPUs (AMD EPYC, Intel Xeon).", "r²SCAN+rVV10 force constants in VASP, 4 runs (98 to 103 atoms): 594 to 1,231 s each on 16 vCPUs (AMD EPYC, Intel Xeon).", "r²SCAN+rVV10 elastic constants in VASP, 6 runs (98 to 103 atoms): 946 to 1,913 s each on 16 vCPUs (AMD EPYC, Intel Xeon).", "HSE06 levels in VASP, 4 runs (98 to 103 atoms): 97 to 191 s each on 16 vCPUs (AMD EPYC, Intel Xeon).", "r²SCAN optical spectrum in VASP, 4 runs (98 to 103 atoms): 333 to 741 s each on 16 vCPUs (AMD EPYC, Intel Xeon)."]}